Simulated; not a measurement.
{"material": "amorphous Si₇₇Al₁₅Na₈ oxide", "nominal_atomic_percent": {"Al": 5.35, "Na": 2.85, "O": 64.35, "Si": 27.45}, "how_its_cells_were_made": "The learned potential PET-MAD-S 1.6 cooled 6 melts of about 98 atoms (starting temperature 3800 to 4500 K) at 85 to 99 K/ps, with its pressure corrected to DFT's, to 45% of their starting temperature, and then to 300 K in a few ps. VASP, in r²SCAN+rVV10 without spin, then relaxed each glass's atoms and volume at 0 K. Springs kept the hot anions from pairing. So fast a quench leaves more disorder than a real glass has, and the composition may really crystallise or unmix.", "cell": "Number 5 of 6. One cell's values scatter about the glass's.", "atoms_in_the_cell": {"Al": 5, "Na": 3, "O": 63, "Si": 27}, "structure": {"method": "A learned potential's quench, last relaxed in r²SCAN+rVV10 by our DFT code.", "cubic_cell_side_angstrom": 11.102, "positions_angstrom": {"Al": [[2.53, 7.51, 5.24], [1.05, 3.25, 4.03], [3.74, 1.53, 0.08], [6.48, 0.2, 0.35], [7.68, 7.6, 8.22]], "Na": [[3.55, 10.31, 5.67], [6.57, 4.98, 7.6], [5.83, 4.6, 1.73]], "O": [[7.81, 3.99, 3.25], [6.05, 7.32, 7.61], [3.28, 6.75, 2.33], [3.76, 0.32, 3.62], [10.07, 5.51, 2.75], [2.75, 8.72, 3.98], [10.27, 7.97, 3.54], [1.72, 1.72, 3.95], [7.59, 11.03, 6.39], [6.13, 7.0, 1.07], [4.35, 4.67, 3.39], [6.85, 10.96, 8.75], [2.04, 4.81, 7.66], [7.28, 7.3, 9.87], [2.9, 2.47, 7.03], [1.17, 0.08, 7.88], [5.43, 1.8, 7.66], [3.01, 9.33, 1.38], [6.46, 8.77, 5.52], [8.68, 9.8, 4.49], [1.26, 6.5, 3.82], [1.81, 4.27, 2.88], [9.4, 3.3, 1.35], [6.62, 9.61, 0.71], [5.78, 5.19, 10.42], [2.7, 1.35, 9.75], [5.16, 0.67, 10.27], [8.25, 1.46, 2.75], [4.48, 7.45, 10.16], [8.12, 2.32, 5.21], [1.29, 7.29, 6.38], [4.55, 4.0, 8.57], [9.62, 9.95, 2.06], [7.92, 1.19, 0.2], [2.45, 9.82, 9.86], [1.07, 10.75, 2.74], [4.91, 3.89, 6.03], [6.27, 10.87, 4.07], [4.45, 3.12, 0.09], [5.1, 8.66, 2.73], [10.48, 1.43, 6.05], [5.43, 0.79, 1.64], [0.45, 2.54, 8.06], [9.47, 3.95, 6.61], [2.26, 7.07, 8.68], [8.4, 6.23, 7.38], [3.14, 5.79, 5.0], [3.97, 10.86, 8.07], [7.73, 8.2, 2.69], [3.97, 8.07, 6.14], [3.12, 5.25, 10.43], [8.52, 9.09, 7.96], [1.92, 7.54, 11.09], [10.1, 6.05, 5.3], [9.56, 0.45, 8.21], [2.68, 1.23, 1.4], [10.24, 3.22, 3.97], [5.71, 6.23, 5.26], [10.46, 1.01, 1.16], [0.5, 9.78, 0.41], [5.85, 2.22, 3.74], [0.92, 3.67, 5.69], [10.88, 5.89, 7.9]], "Si": [[9.06, 8.95, 3.18], [2.69, 5.55, 3.3], [6.4, 8.44, 1.78], [4.64, 5.07, 4.92], [10.96, 1.07, 7.61], [4.42, 4.33, 10.16], [5.95, 6.82, 10.57], [2.5, 0.02, 8.89], [9.66, 2.74, 5.55], [1.96, 9.15, 0.14], [1.33, 6.3, 7.63], [4.39, 3.01, 7.31], [9.73, 5.57, 6.8], [7.24, 10.11, 5.12], [8.99, 1.69, 1.28], [8.21, 10.64, 7.85], [5.35, 0.49, 8.64], [2.97, 6.83, 10.09], [7.44, 2.44, 3.76], [3.5, 8.36, 2.6], [1.53, 3.37, 7.14], [10.75, 6.5, 3.89], [5.5, 7.63, 6.15], [9.38, 4.08, 2.76], [2.31, 0.73, 2.86], [11.0, 10.65, 1.62], [5.29, 0.74, 3.22]]}}, "density": {"method": "The volume that VASP's r²SCAN+rVV10 gave after the learned potential's quench.", "known_error": "It was 4% from the measured density (root mean square) in 45 oxide glasses and dense films.", "g_per_cm3": 2.39}, "thermal_conductivity": {"method": "Calculated by the harmonic theory of Allen and Feldman, in r²SCAN+rVV10 without spin, by our plane-wave PAW DFT code. That relaxed the cell's atoms again at its volume, to 0.003 eV/Å, and found its force constants by perturbation theory, at 500 eV and Γ. They were interpolated to 4×4×4 wavevectors, with the long-ranged forces of the Born charges. A mode's diffusivity sums its couplings to the others by the heat flux, and we gave that sum's delta function a Gaussian's standard deviation of 1.5 meV, which is four spacings of the lower half of the modes. The modes have Bose–Einstein statistics, and the structure is frozen at every temperature. Anharmonicity, the long free paths of sound waves, any electrons' heat and a film's interfaces are left out.", "known_error": "It usually reads low, and it failed its check on films. For about 55 bulk oxide glasses at room temperature, it gave a median 0.8 of the measured value, and 0.65 to 1.1 for eight in ten. About a quarter of those were measured as diffusivities, which we multiplied by our own heat capacities. For 19 oxide and nitride films the median was 0.8 too, but that range was 0.5 to 1.6, and it predicted the changes between one laboratory's films no better than assuming none. In–Zn and In–Ga–Zn oxides read 0.45 to 0.75, and no oxide of Hf or Zr could be checked. Other temperatures are nearly unchecked, and the cold values can be much lower still, as Si₃N₄'s was at 100 K.", "at_300_k_w_per_m_k": 0.89, "along_x_y_and_z_at_300_k_w_per_m_k": [1.02, 0.892, 0.76], "by_temperature_w_per_m_k": {"100 K": 0.433, "150 K": 0.608, "200 K": 0.731, "250 K": 0.822, "300 K": 0.89, "400 K": 0.985, "500 K": 1.04, "600 K": 1.08}, "notes_on_the_results": {"cautions": ["It had an imaginary mode of 13.7 cm⁻¹ at Γ, and was pushed along that and relaxed again."]}}, "dielectric_response": {"method": "Perturbation theory in r²SCAN+rVV10 by our DFT code, on a shifted 2×2×2 mesh, with the ions' part from the harmonic modes at Γ. One soft mode can dominate that part in a cell.", "known_error": "These weren't themselves checked against measurements. In 356 oxide cells both constants were a median 2% above those of a method in VASP, whose static constant erred by about 25% against measured oxides. That one was 1.6 to 1.8 times too high for five of nine films with much La or Zr, and only 0.4 to 0.6 of the four highest measured constants, those of Nb₂O₅, SrTa₂O₆, LaLuO₃ and a bismuth borate.", "electronic_dielectric_constant": 2.24, "static_dielectric_constant": 5.27, "mean_born_charges_e": {"Al": 2.68, "Na": 1.11, "O": -1.61, "Si": 3.14}}, "run_times": ["r²SCAN+rVV10 relaxation, perturbation theory with a field and Allen–Feldman sums in our DFT code (98 atoms): 803 s on 16 vCPUs (AMD EPYC)."]}